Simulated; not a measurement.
{"material": "amorphous Ge₂₅Sb₂₅Se₂₈Te₂₂", "family": "selector and phase-change alloys", "design": {"base": "Sb", "second": "Ge", "second_percent": 25, "third": "Se", "third_percent": 28, "fourth": "Te", "fourth_percent": 22}, "nominal_atomic_percent": {"Ge": 25.0, "Sb": 25.0, "Se": 28.0, "Te": 22.0}, "method": "A learned potential (a NEP) cooled 6 melts of about 100 atoms (starting temperature 1200 K) at 0.7 to 2.1 K/ps, under 0.3 GPa, and another, PET-MAD, annealed them. r²SCAN+rVV10 then relaxed each glass's atoms and volume at 0 K. The melts were cooled under a load, which was chosen to bring six trial glasses near their measured densities. So fast a quench leaves more disorder than a real glass has, and the composition may really crystallise or unmix. VASP then calculated the cells in r²SCAN+rVV10 at one k-point, without spin. A cell counts as relaxed if no force is over 0.15 eV/Å. A learned potential proposes how the ions follow a strain or a field, and directions in which it slides are pinned. That can leave one cell's modulus a fifth too high. The moduli are Voigt's averages, an upper bound. Neighbours are counted within 0.4 Å of the sum of their covalent radii but not across four-membered rings, and their means are over the atoms. The mean bond length averages each kind of bond's median. The formation energy is from the elements' crystals and molecules, whose runs had their own cutoff and k-meshes, with no correction. The electrons' responses are plain r²SCAN's. The spectrum is of independent electrons on a finer mesh, with the empty bands raised by HSE06's shift. Tauc's line is fitted where α is 100,000 to 400,000 per cm. The index is at 1550 nm, from that spectrum alone. The index leaves out the defects' absorption, below the Tauc gap or under 0.25 eV in r²SCAN. A nearly gapless cell's index can be a fifth from the others'.", "check_against_measurements": {"summary": "Against measurements on chalcogenide films and glasses, this method's mean error, and its root-mean-square error in a change, were: density 3% low and 4% (32 cases, and 1 with no value); Young's modulus 14% low and 20% (32 cases); index 7% high and 11% (18 cases); dielectric constant κ 4% high and 24% (8 cases, and 2 with no value); Tauc gap 22% low and 29% (27 cases). Over amorphous materials of all sorts, they were 1% high and 2% for 50 bond lengths, and 1% high and 13% for 53 coordination numbers. Between like materials the Tauc gap did no better than predicting no change. There were too few cases to judge dielectric constant κ. No formation energy or thermal conductivity was compared.", "properties": {"density": {"bar": "met", "least_change_taken_as_resolved": "10%"}, "Young's modulus": {"bar": "missed, with an error in a change of 20%, against a bar of 13% and 44% for predicting no change", "least_change_taken_as_resolved": "22%"}, "refractive index": {"bar": "missed, with an error in a change of 11%, against a bar of 3.5% and 22% for predicting no change", "least_change_taken_as_resolved": "13%"}, "mean bond length": {"bar": "missed, with an error in a change of 2.7% among films, against a bar of 2% and 22% for predicting no change", "least_change_taken_as_resolved": "4%"}, "mean coordination number": {"bar": "missed, with an error in a change of 13% (15% among films), against a bar of 10% and 69% for predicting no change", "least_change_taken_as_resolved": "17%"}}, "failed": {"Tauc gap, between like materials": "an error in a change of 29%, against a bar of 9% and 24% for predicting no change"}}, "remarks": ["Tauc's line is fitted to the cells' mean r²SCAN spectrum of independent electrons, raised by that much, where α is 100,000 to 400,000 cm⁻¹."], "caution": "Some of these results are doubtful; see the notes after them.", "density_g_per_cm3": {"mean": 5.347, "standard_error": 0.032, "cells": 6}, "youngs_modulus_gpa": {"mean": 24.074, "standard_error": 0.892, "cells": 6}, "refractive_index": {"mean": 4.233, "standard_error": 0.102, "cells": 4}, "static_dielectric_constant": {"mean": 29.372, "standard_error": 1.986, "cells": 3}, "tauc_gap_ev": {"mean": 0.77, "standard_error": 0.011, "cells": 4}, "mean_coordination": {"mean": 2.827, "standard_error": 0.016, "cells": 6}, "mean_bond_length_angstrom": {"mean": 2.662, "standard_error": 0.004, "cells": 6}, "formation_energy_ev_per_atom": {"mean": -0.053, "standard_error": 0.004, "cells": 6}, "reuss_lower_bound_on_youngs_modulus_gpa": 21.986, "neighbours": {"Ge": {"Ge": {"number": 0.56, "median_distance_angstrom": 2.523}, "Sb": {"number": 0.4, "median_distance_angstrom": 2.72}, "Se": {"number": 1.553, "median_distance_angstrom": 2.436}, "Te": {"number": 1.04, "median_distance_angstrom": 2.699}}, "Sb": {"Ge": {"number": 0.4, "median_distance_angstrom": 2.72}, "Sb": {"number": 0.88, "median_distance_angstrom": 2.918}, "Se": {"number": 0.947, "median_distance_angstrom": 2.649}, "Te": {"number": 0.993, "median_distance_angstrom": 2.891}}, "Se": {"Ge": {"number": 1.387, "median_distance_angstrom": 2.436}, "Sb": {"number": 0.845, "median_distance_angstrom": 2.649}}, "Te": {"Ge": {"number": 1.182, "median_distance_angstrom": 2.699}, "Sb": {"number": 1.129, "median_distance_angstrom": 2.891}}}, "spectrum": {"note": "Near and below the gap it includes the defect states that so fast a quench leaves.", "photon_energy_ev": [0.3, 0.8, 1.3, 1.8, 2.3, 2.8, 3.3, 3.8], "epsilon_2": [0.0, 2.336, 6.243, 11.35, 14.925, 15.676, 15.387, 14.123]}, "notes_on_the_results": {"remarks": ["1 of the 6 melts showed Bragg peaks at first, and ended amorphous only when cooled again, faster.", "Cell 1 gave no response to a field. The electrons didn't reach self-consistency.", "Cell 4's response to a field is kept, but is doubtful. Its gap in r²SCAN is under 0.25 eV on the spectrum's finer mesh, and defect levels often inflate such a cell's ε∞, which here is 15.6.", "Where a cell's gap on that mesh is over 0.25 eV, ε∞ is 13.5, 16.1.", "HSE06's highest filled and lowest empty levels at Γ, which may be a defect's, lie 0.97, 0.98, 0.72, 0.56 eV apart in the cells. It puts the six levels on each side of the gap 0.31 eV further apart, on average, than r²SCAN does.", "The cells' own indices are 4.116, 4.025, 4.470, 4.346, and those cells' mean density is 5.343 g/cm³.", "These cells' mean spectrum absorbs at the index's wavelength (α is about 20,000 cm⁻¹), so that figure is the real part."]}, "run_times": ["melt and quench on a learned NEP in LAMMPS, and an anneal on PET-MAD-S 1.6, 6 runs (96 to 104 atoms): 905 to 1,396 s each on 4 vCPUs (AMD EPYC).", "r²SCAN+rVV10 relaxation in VASP, 6 runs (96 to 104 atoms): 670 to 2,242 s each on 16 vCPUs (AMD EPYC).", "r²SCAN response to a field in VASP, with no result: 6,214 s on 16 vCPUs (AMD EPYC).", "r²SCAN+rVV10 elastic constants in VASP, 6 runs (96 to 104 atoms): 800 to 2,424 s each on 16 vCPUs (AMD EPYC).", "HSE06 levels in VASP, 4 runs (96 to 104 atoms): 202 to 351 s each on 16 vCPUs (AMD EPYC).", "r²SCAN optical spectrum in VASP, 4 runs (96 to 104 atoms): 440 to 820 s each on 16 vCPUs (AMD EPYC, Intel Xeon).", "r²SCAN response to a field in VASP, 3 runs (96 to 104 atoms): 3,232 to 4,228 s each on 16 vCPUs (AMD EPYC, Intel Xeon).", "r²SCAN+rVV10 force constants in VASP, 3 runs (96 to 104 atoms): 713 to 943 s each on 16 vCPUs (AMD EPYC, Intel Xeon)."]}